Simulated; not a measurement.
{"formula": "Ag3BiO3", "space_group": "I4_1", "property": "point defect", "of": {"defect": "O vacancy", "site": ["O", "8b", 0.0376, 0.9075, 0.6637]}, "method": {"name": "HSE06 supercell at one k-point, with the atoms held where r²SCAN left them after a search in PBEsol, and corrected for its size", "program": "VASP 6.6.1, with our DFT code for the band gap and the permittivities, and pydefect 0.10.1 for the correction", "known_error": "Seven anion vacancies' levels were 0.5 eV from measured ones on average."}, "notes": ["Only the nearest neighbours are listed, so longer bonds may be left out.", "The remaining notes are on the crystal's structure and ground state.", "r²SCAN puts Cu's and Ag's filled d levels too high, so such a compound's gap is typically 0.8 to 1.5 eV too narrow, and can close."], "caution": "Some of these results are doubtful; see the notes after them.", "structure": {"cell": {"a": 14.276, "c": 8.783}, "sites": [["Ag", "8b", 0.0001, 0.2295, 0], ["Ag", "8b", 0.0263, 0.5886, 0.1168], ["Ag", "8b", 0.054, 0.4095, 0.7849], ["Ag", "8b", 0.0595, 0.9169, 0.2253], ["Ag", "8b", 0.1449, 0.1965, 0.7666], ["Ag", "8b", 0.1492, 0.7158, 0.2464], ["Bi", "8b", 0.0986, 0.7783, 0.6299], ["Bi", "8b", 0.0994, 0.2716, 0.3777], ["O", "8b", 0.0376, 0.9075, 0.6637], ["O", "8b", 0.0354, 0.3994, 0.3377], ["O", "8b", 0.0443, 0.2822, 0.6525], ["O", "8b", 0.0429, 0.7945, 0.3617], ["O", "8b", 0.1254, 0.245, 0.1317], ["O", "8b", 0.1277, 0.7558, 0.8762]], "relaxed_in": "r²SCAN", "starting_structure": "a measured one from the Crystallography Open Database"}, "values": {"host_band_gap_eV": 2.62, "stable_charges": null, "transition_levels": [{"charges": "+2/+1", "above_valence_band_eV": 0.92, "below_conduction_band_eV": 1.7}, {"charges": "+1/0", "above_valence_band_eV": 0.94, "below_conduction_band_eV": 1.67}]}, "ground_state": {"method": "r²SCAN", "program": "our DFT code", "energy_above_hull_meV_per_atom": 3, "magnetic_order": "none"}, "notes_on_the_results": {"notes": ["Charges from +2 to −4 were calculated, in a supercell of 112 atoms whose images lie 11.0 Å apart. There, at one mean-value k-point, away from Γ, VASP relaxed 20 defect structures with PBEsol, and then, with r²SCAN, the best at each charge that the defect held. A relaxation stops, often at its first step in the second functional, once it is predicted to gain under 4 meV more in the first or 8 meV in the second, and that gain is counted. One that runs out of steps may have up to 50 meV left. The size correction (after Kumagai and Oba) uses a static permittivity of 15.0 to 17.0 by axis. Of three sites it is on the one that is lowest at a charge of +2, by 0.38 and 0.42 eV in PBEsol. Its other charges were started only there, and on another site its levels may differ. Of the six sites that O has, only three were calculated.", "VASP then ran HSE06 on seven of the defect's structures and on the perfect cell, with the atoms held. Those are the states that were stable in r²SCAN or might become so, and the hybrid hasn't tested any other charge. The valence-band top is the perfect cell's highest level, moved by r²SCAN's step from its k-point to the true top, and the gap of 2.6 eV is HSE06's by our DFT code. These values leave out spin–orbit coupling, which narrows the ground state's gap by 0.08 eV.", "The study in r²SCAN has these doubts. A charge more negative than −2 would be unusual for this defect, and isn't counted. Whether a charge more negative than −2 is stable isn't known, since that turns on an energy that this method can't give. The hybrid ran only on its structures, so a level beside a charge of −4 isn't settled here either.", "As the Fermi level rises through the gap, the defect's charge seems to go from +2 to +1, then 0, then −4. (+2/+1) lies 0.92 eV above the valence-band top and 1.70 eV below the conduction-band bottom. (+1/0) lies 0.94 eV above the valence-band top and 1.67 eV below the conduction-band bottom. (0/−4) isn't settled, and came out 2.04 eV above the valence-band top and 0.58 eV below the conduction-band bottom. It takes more than one electron at once (negative U), and there the charge −1 lies 0.46 eV higher, −2 lies 0.06 eV higher and −3 lies 0.21 eV higher.", "Counting from the valence-band top, the study from r²SCAN's energies, in the same gap, has (+2/+1) at 1.02 eV; (+1/0) at 1.07 eV; (0/−2) at 2.10 eV; (−2/−4) at 2.12 eV. Not all of that study's levels are settled.", "At a charge of +2, its nearest Bi (at first 2.06 Å away) moves about 0.95 Å inwards, and its 3 nearest Ag (at first 2.15 to 2.50 Å away) move by 0.1 to 0.5 Å outwards. At a charge of +1, with one unpaired electron and 39% of the atoms' spin on one Bi, its nearest Bi (at first 2.06 Å away) moves about 0.4 Å inwards, and its 3 nearest Ag (at first 2.15 to 2.50 Å away) move by up to 0.4 Å outwards and 0.2 Å inwards. At a charge of 0, its nearest Bi (at first 2.06 Å away) moves about 0.25 Å inwards, and its 3 nearest Ag (at first 2.15 to 2.50 Å away) move by up to 0.3 Å outwards and 0.4 Å inwards. At a charge of −4, one O atom nearby moves 1.2 Å away from the site, and then has 2 Ag at 2.07 to 2.28 Å and 2 Bi at 2.29 to 2.36 Å, while one other O atom moves 0.9 Å away from the site.", "At a charge of +2, HSE06 leaves a force of 1.1 eV/Å, net of any in the perfect cell, on an atom, so that state might gain up to some tenths of an eV by relaxing.", "At a charge of −4 the defect has more electrons than its kind usually holds. The extra electrons may be trapped on the host's atoms beside it, and no run shows whether they would be lower if trapped far away.", "The charge +1 is stable by only 0.01 eV, which is within this method's error, so it may not be stable at all. In such a compound of Bi, HSE06's gap may be too wide as well as too narrow, and the levels' depths err with it."]}, "run_times": {"this_property": ["Our DFT code, HSE06 single point with band energies (56 atoms, 2×2×2 k-mesh, bands at 2 k-points): 8.8 min on 32 vCPUs (Intel Xeon).", "Our DFT code, r²SCAN single point with band energies (56 atoms, 24 k-points, bands at 4 k-points): 39 s on 16 vCPUs (Intel Xeon).", "Our DFT code, r²SCAN DFPT Γ-point phonons, permittivity and Born charges with their ground state (56 atoms, 3×3×3 k-mesh, further k-points of its own for the field's response): 21 min on 16 vCPUs (Intel Xeon).", "pydefect, finite-size charge corrections, 29 runs: 2 to 4 s each on 4 vCPUs (AMD EPYC), summing to 87 s.", "Its runs, timed or not, include those on the perfect crystal, and the semilocal search for the defect's structures."]}}